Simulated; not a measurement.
{"formula": "K3CdNi2F9", "space_group": "P-3m1", "property": "orbital make-up of the electronic states", "method": {"name": "r²SCAN+U (U = 2.4 eV on Ni), with Löwdin's projections of the states", "program": "our DFT code", "known_error": "In our tests on eleven compounds of Cr to Ni, VASP's U, which acts on other orbitals than our DFT code's, gave the d states 1 to 9 points more of the valence edge, in one made the lowest empty state another band's, and moved the d states' centre up by up to 0.4 eV and the anion's p down by up to 0.6 in the five where those were compared, while another choice of orbitals often changes a share by 10 to 60% of itself."}, "notes": ["Our DFT code projects the states on free atoms' orbitals, made orthogonal by Löwdin's method, and our own script averages over energy, so counts and shares are approximate.", "A shell's centre is the mean energy of the middle 80% of its filled states, over all its element's atoms, and its marks are the means around their 10% and 90% points. Its count includes its share of the bonds, so a formally empty shell has one too.", "What a shell has below the lowest energy that is counted, as in the 2s bands of N, O and F, is left out, so its count can be short.", "In our tests against measurement (in arXiv:1505.05245 and arXiv:2007.11150), r²SCAN put the d states of Zn and Cd 1.6 to 3.2 eV too high.", "Energies are from the valence-band top, and states are counted down to −12 eV, or −17 for K 3p and Cd 4d. A shell may have gaps between its marks, so its centre is a mean and needn't be a level. Weight in a distant band can pull a mark far out, and the centre too.", "The U lowers the filled states of the shell that it acts on and raises the empty ones, so these figures depend on its size.", "The shares of the highest filled and the lowest empty state are means over any states that are degenerate with them. Those within 0.3 eV can differ, since a flatter band nearby can outweigh that state.", "The rest of the states lies in shells that aren't named, such as most elements' outer s, or in no orbital, as between the atoms. At the lowest empty state it is so large that the named shells are a poor description. Most metals' empty p shells aren't projected on, so their neighbours' counts and shares take in part of that weight.", "The remaining notes are on the crystal's structure and ground state.", "In our tests on five chlorides and bromides, the gap in r²SCAN with a U was up to 1.5 eV too narrow. We have tested no fluoride, whose gap may be several eV too narrow.", "r²SCAN+U can choose the wrong magnetic order, or give one to a crystal that really has none."], "structure": {"cell": {"a": 5.828, "c": 7.197}, "sites": [["K", "1a", 0, 0, 0], ["K", "2d", "1/3", "2/3", 0.3237], ["Cd", "1b", 0, 0, 0.5], ["Ni", "2d", "1/3", "2/3", 0.8436], ["F", "3e", 0.5, 0, 0], ["F", "6i", 0.1742, 0.8258, 0.6811]], "relaxed_in": "r²SCAN+U (U = 2.4 eV on Ni)", "starting_structure": "a calculated one from the Alexandria database"}, "values": {"filled_shells": {"K 3p": {"electrons_per_atom": 6.0, "centre_eV": -10.75, "lower_mark_eV": -10.8, "upper_mark_eV": -10.6}, "Cd 4d": {"electrons_per_atom": 9.9, "centre_eV": -5.41, "lower_mark_eV": -6.2, "upper_mark_eV": -2.4}, "Ni 3d": {"electrons_per_atom": 8.1, "centre_eV": -1.34, "lower_mark_eV": -4.2, "upper_mark_eV": 0.0}, "F 2p": {"electrons_per_atom": 5.8, "centre_eV": -2.42, "lower_mark_eV": -4.4, "upper_mark_eV": -1.0}}, "shares_within_0.3_eV_of_the_valence_band_top_percent": {"Ni 3d": 66, "F 2p": 31, "Cd 4d": 2, "the rest": 1}, "shares_within_0.3_eV_of_the_conduction_band_bottom_percent": {"Ni 3d": 73, "F 2p": 5, "the rest": 22}, "shares_of_the_highest_filled_state_percent": {"Ni 3d": 73, "F 2p": 26}, "shares_of_the_lowest_empty_state_percent": {"F 2p": 2, "the rest": 98}}, "ground_state": {"method": "r²SCAN+U", "program": "our DFT code", "energy_above_hull_meV_per_atom": 11, "magnetic_order": "antiferromagnetic"}, "notes_on_the_results": {"notes": ["The highest energy at which K 3p holds most of the states is −10.57 eV, and the next band begins 4.25 eV above that."]}, "run_times": {"this_property": ["Our DFT code, r²SCAN+U single point with density of states (15 atoms, 100 k-points, 968-point k-mesh for the density of states, spin-polarised): 63 s on 16 vCPUs (Intel Xeon)."]}}